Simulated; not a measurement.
{"material": "amorphous Zn₄₂Sn₃₁Zr₂₂In₅ oxide", "nominal_atomic_percent": {"In": 1.96, "O": 60.86, "Sn": 12.13, "Zn": 16.44, "Zr": 8.61}, "how_its_cells_were_made": "The learned potential PET-MAD-S 1.6 cooled 6 melts of about 99 atoms (starting temperature 3500 to 4000 K) at 77 to 88 K/ps, with its pressure corrected to DFT's, to 45% of their starting temperature, and then to 300 K in a few ps. VASP, in r²SCAN+rVV10 without spin, then relaxed each glass's atoms and volume at 0 K. Springs kept the hot anions from pairing. So fast a quench leaves more disorder than a real glass has, and the composition may really crystallise or unmix.", "cells": 6, "density": {"method": "The volume that VASP's r²SCAN+rVV10 gave after the learned potential's quench.", "known_error": "It was 4% from the measured density (root mean square) in 45 oxide glasses and dense films.", "g_per_cm3": 6.1}, "thermal_conductivity": {"method": "Calculated by the harmonic theory of Allen and Feldman, in r²SCAN+rVV10 without spin, by our plane-wave PAW DFT code. That relaxed each cell's atoms again at its volume, to 0.003 eV/Å, and found its force constants by perturbation theory, at 500 eV and Γ. They were interpolated to 4×4×4 wavevectors, with the long-ranged forces of the Born charges. A mode's diffusivity sums its couplings to the others by the heat flux, and we gave that sum's delta function a Gaussian's standard deviation of 1 to 1.1 meV, which is four spacings of the lower half of the modes. The modes have Bose–Einstein statistics, and the structure is frozen at every temperature. Anharmonicity, the long free paths of sound waves, any electrons' heat and a film's interfaces are left out.", "known_error": "It usually reads low, and it failed its check on films. For about 55 bulk oxide glasses at room temperature, it gave a median 0.8 of the measured value, and 0.65 to 1.1 for eight in ten. About a quarter of those were measured as diffusivities, which we multiplied by our own heat capacities. For 19 oxide and nitride films the median was 0.8 too, but that range was 0.5 to 1.6, and it predicted the changes between one laboratory's films no better than assuming none. In–Zn and In–Ga–Zn oxides read 0.45 to 0.75, and no oxide of Hf or Zr could be checked. Other temperatures are nearly unchecked, and the cold values can be much lower still, as Si₃N₄'s was at 100 K.", "numerical_tests": "In tests on three to fourteen oxide cells each, other k-points, a higher cutoff or HSE06 moved the value at 300 K by under 2%. Twice the atoms moved Al₂O₃'s by 2%, and SiO₂'s by −1 ± 8%. VASP's force constants, with our own sum, agreed within 3% in two cells.", "at_300_k_w_per_m_k": 0.873, "its_standard_error_over_the_cells": 0.01, "by_cell_at_300_k_w_per_m_k": {"1": 0.874, "2": 0.88, "3": 0.893, "4": 0.861, "5": 0.825, "6": 0.907}, "thermal_diffusivity_at_300_k_mm2_per_s": 0.333, "by_temperature_w_per_m_k": {"100 K": 0.463, "150 K": 0.627, "200 K": 0.74, "250 K": 0.819, "300 K": 0.873, "400 K": 0.94, "500 K": 0.976, "600 K": 0.997}}, "minimum_thermal_conductivity": {"method": "Cahill and Pohl's formula, for comparison, with the speeds of sound from Voigt's averages of VASP's r²SCAN+rVV10 elastic constants. For those a learned potential proposed how the ions follow a strain.", "known_error": "For about 75 oxides and nitrides, the value at 300 K was a median 1.0 times the measured one, and 0.7 to 1.6 for eight in ten. Such cells' Young's moduli average about a fifth under the measured ones, so the speeds are probably a tenth low.", "longitudinal_and_transverse_speeds_km_per_s": [5.46, 2.76], "at_300_k_w_per_m_k": 1.0, "at_high_temperature_w_per_m_k": 1.1}, "thermodynamics": {"method": "Our harmonic sums over the same r²SCAN+rVV10 modes of our DFT code, at constant volume.", "known_error": "They weren't checked against measurements. They leave out anharmonicity, expansion, the glass transition and the configurational entropy.", "heat_capacity_j_per_g_k": {"100 K": 0.186, "150 K": 0.276, "200 K": 0.345, "250 K": 0.395, "300 K": 0.431, "400 K": 0.476, "500 K": 0.501, "600 K": 0.516}, "vibrational_entropy_at_300_k_j_per_k_and_mole_of_atoms": 20.9, "zero_point_energy_mev_per_atom": 64.0}, "vibrations": {"method": "Our sums over the same harmonic r²SCAN+rVV10 modes and Allen–Feldman diffusivities of our DFT code, with the cells pooled. A participation ratio is 1 where all atoms share a mode's energy equally.", "known_error": "They weren't checked against measurements. In four cells of various glasses, VASP's wavenumbers agreed within about 5 cm⁻¹ (root mean square). So small a cell describes the lowest band poorly, and overstates a localised mode's participation ratio.", "columns": ["per cent of the modes", "their mean diffusivity in mm²/s", "per cent of the conductivity at 300 K", "their mean participation ratio at Γ", "per cent of the infrared intensity at Γ, by the Born charges of every cell"], "by_wavenumber_per_cm": {"0 to 50": [1.4, 0.972, 5.3, 0.14, 0.2], "50 to 100": [8.2, 0.465, 14.6, 0.26, 1.1], "100 to 150": [11.3, 0.411, 17.5, 0.31, 2.1], "150 to 200": [10.0, 0.396, 14.5, 0.37, 4.7], "200 to 250": [8.9, 0.344, 10.8, 0.4, 6.1], "250 to 300": [8.0, 0.274, 7.4, 0.4, 8.2], "300 to 350": [7.0, 0.233, 5.2, 0.35, 11.5], "350 to 400": [6.4, 0.238, 4.5, 0.29, 14.4], "400 to 450": [6.8, 0.263, 4.9, 0.29, 14.3], "450 to 500": [6.7, 0.263, 4.5, 0.29, 12.7], "500 to 550": [6.0, 0.254, 3.6, 0.28, 7.6], "550 to 600": [5.5, 0.257, 3.0, 0.25, 6.3], "600 to 650": [5.0, 0.234, 2.2, 0.22, 4.6], "650 to 700": [4.2, 0.188, 1.4, 0.17, 2.7], "700 to 750": [3.3, 0.113, 0.6, 0.1, 2.2], "750 to 800": [1.0, 0.064, 0.1, 0.06, 0.8], "800 to 850": [0.2, 0.033, 0.0, 0.02, 0.3], "850 to 900": [0.1, 0.044, 0.0, 0.02, 0.2]}}, "dielectric_response": {"method": "Perturbation theory in r²SCAN+rVV10 by our DFT code, on a shifted 2×2×2 mesh, with the ions' part from the harmonic modes at Γ. One soft mode can dominate that part in a cell, so these are medians over every cell.", "known_error": "These weren't themselves checked against measurements. In 356 oxide cells both constants were a median 2% above those of a method in VASP, whose static constant erred by about 25% against measured oxides. That one was 1.6 to 1.8 times too high for five of nine films with much La or Zr, and only 0.4 to 0.6 of the four highest measured constants, those of Nb₂O₅, SrTa₂O₆, LaLuO₃ and a bismuth borate.", "electronic_dielectric_constant": 4.36, "static_dielectric_constant": 17.3, "mean_born_charges_e": {"In": 3.38, "O": -2.22, "Sn": 4.08, "Zn": 2.22, "Zr": 4.92}}, "run_times": ["r²SCAN+rVV10 relaxation, perturbation theory with a field and Allen–Feldman sums in our DFT code, 6 runs (97 to 102 atoms): 512 to 652 s each on 16 vCPUs (AMD EPYC)."]}